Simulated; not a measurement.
{"formula": "La2O2S", "space_group": "P-3m1", "property": "relaxed structure and ground state", "method": {"name": "r²SCANh", "program": "dft", "in_general": "The crystal is relaxed with density functional theory in a plane-wave PAW code, using r²SCANh, a hybrid of r²SCAN with a tenth of exact exchange, with spin. DFT starts from a learned potential's guess (PET-MAD or PET-OMat) where that lies near the starting structure, and from the starting structure too where the guess goes far. A few collinear magnetic orders are tried wherever a moment survives, and the relaxation keeps the starting symmetry unless such an order lowers it. All this is at 0 K, for perfectly ordered crystals, without zero-point energy, spin–orbit coupling, a Hubbard U or long-range dispersion forces. Here r²SCAN relaxes each crystal first and searches its magnetic orders. r²SCANh then relaxes it again on a coarser k-mesh, and its energy is corrected to the usual mesh by the change that r²SCAN shows between the two. That leaves an error of about 2 meV per atom in an insulator, and up to 20 in a metal. Where both functionals give a crystal no moments and a gap of over 0.15 eV, and r²SCAN shows that the coarser mesh displaces its structure, that is corrected in the same way."}, "structure": {"cell": {"a": 4.054, "c": 6.958}, "sites": [["La", "2d", "1/3", "2/3", 0.2809], ["O", "2d", "1/3", "2/3", 0.6276], ["S", "1a", 0, 0, 0]], "relaxed_in": "r²SCANh", "starting_structure": "a measured one from the Crystallography Open Database", "before_relaxation": {"space_group": "P-3m1", "cell": {"a": 4.049, "c": 6.939}, "sites": [["La", "2d", "1/3", "2/3", 0.2793], ["O", "2d", "1/3", "2/3", 0.6287], ["S", "1a", 0, 0, 0]]}}, "values": {"volume_Å3_per_atom": 19.8, "density_g_per_cm3": 5.73, "formation_energy_eV_per_atom": -3.504, "band_gap_eV": 4.02, "least_direct_gap_eV": 4.29, "magnetic_order": "none"}, "measured": ["Measured at an unlisted temperature: a = 4.049 Å and c = 6.939 Å (Morosin, Acta Crystallographica B 29, 2647, 1973; COD 2106402). The relaxed volume is 0.5% larger. In the measured cell, the relaxed fractional coordinates put every atom within 0.02 Å of its measured place."], "notes_on_the_results": {"notes": ["Relaxed La₂O₂S: space group P-3m1, 5 atoms in the primitive cell, 19.80 Å³ per atom, 5.73 g/cm³", "Neighbours: La has 4 O (1 at 2.41 and 3 at 2.43 Å) and 3 S at 3.05 Å. O has 4 La (1 at 2.41 and 3 at 2.43 Å). S has 6 La at 3.05 Å. The shortest La–La distance is 3.84 Å.", "Formation energy: −3.504 eV per atom, from double hcp La (space group P6_3/mmc), O₂ molecules and orthorhombic S₈ (space group Fddd).", "Magnetism: no moments.", "r²SCAN had relaxed the crystal to 19.87 Å³ per atom.", "Band gap (r²SCANh): 4.02 eV, indirect, from A to K. The least direct gap is 4.29 eV, at Γ. On this structure r²SCAN's gap is 3.37 eV, and its least direct gap is 3.56 eV."]}, "run_times": {"this_calculation": ["r²SCAN single point, 4 runs (5 atoms): from 3 s (36 k-points) to 5 s (450 k-points) on 4 vCPUs (AMD EPYC), summing to 16 s.", "r²SCAN relaxation (5 atoms, 144 k-points, 6 steps): 5 s on 4 vCPUs (AMD EPYC).", "r²SCANh relaxation (5 atoms, 36 k-points, 5 steps): 7 s on 16 vCPUs (AMD EPYC).", "r²SCAN single point with band energies, 3 runs (5 atoms, 144 k-points): from 4 s (bands at 12 k-points) to 7 s (bands at 83 k-points) on 4 vCPUs, summing to 15 s.", "r²SCANh single point with band energies (5 atoms, 75 k-points, bands at 3 k-points): 12 s on 16 vCPUs (Intel Xeon).", "Together these used 7.5 vCPU-minutes."]}}